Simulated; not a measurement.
{"formula": "Sr2Mg3Ir2", "space_group": "C2/m", "property": "Mössbauer parameters", "of": {"nucleus": "193Ir"}, "method": {"name": "r²SCAN", "program": "dft", "known_error": "These runs use's own PAW data, which differ from the ground state's."}, "notes": ["Spin–orbit coupling is left out, which can move the gradients at and beside Ir. In our tests it moved some heavy elements' by next to nothing, and Bi's in Bi₂Se₃ by over half.", "Where the asymmetry is near 1, the signs and Vzz's axis say little."], "values": {"sites": {"Ir": {"isomer_shift_mm_per_s": 1.18, "quadrupole_splitting_mm_per_s": 2.82, "Vzz_1e21_V_per_m2": 16.0, "asymmetry": 0.94, "Vzz_axis": "at 85° to its shortest bond (to Mg)"}}}, "structure": {"cell": {"a": 11.109, "b": 4.349, "c": 7.683, "beta": 116.62}, "sites": [["Sr", "4i", 0.3582, 0, 0.2156], ["Mg", "2a", 0, 0, 0], ["Mg", "4i", 0.155, 0, 0.4299], ["Ir", "4i", 0.3669, 0, 0.7994]], "relaxed_in": "r²SCAN", "starting_structure": "a calculated one from the Alexandria database"}, "ground_state": {"method": "r²SCAN", "program": "dft", "energy_above_hull_meV_per_atom": 31, "magnetic_order": "none"}, "notes_on_the_results": {"notes": ["The parameters are for atoms at rest. Velocities are for the γ ray of 73 keV. The splitting has the sign of eQVzz, for the ground level's tabulated quadrupole moment Q of +751 mb (Stone, IAEA, INDC(NDS)-0833, 2021).", "By Löwdin's projections in the DFT code, Ir's d orbitals hold 8.61 electrons, and dxy + dx²−y² − (dxz + dyz)/2 − dz² is 0.00, with z along the axis of Vzz. These counts move charge from anions to cations, so they compare only between sites with like neighbours, and to about 0.03 electron. A positive imbalance makes Vzz more positive, but uneven p orbitals, which aren't counted, often outweigh it.", "The isomer shift is against Ir metal, from the density at the nucleus by a straight line that is fitted to the measured shifts of 7 sites. So few sites make the known error itself unsure, and five of them are complex ions, which we calculated in salts of our own choice."]}, "run_times": {"this_property": ["r²SCAN single point with electric field gradients (7 atoms, 2,700 k-points): 31 s on 16 vCPUs (Intel Xeon).", "r²SCAN single point with electric field gradients on a coarser k-mesh as a check (7 atoms, 1,200 k-points): 56 s on 4 vCPUs (Intel Xeon).", "r²SCAN single point (7 atoms, 525 k-points): 29 s on 4 vCPUs (AMD EPYC).", "Together these used 14 vCPU-minutes."]}}